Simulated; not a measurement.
{"formula": "Cs3Sb2I9", "space_group": "P-3m1", "property": "the gap in a hybrid made for molecules, with unscreened exchange at long range", "method": {"name": "a long-range corrected hybrid, starting from the crystal as relaxed in r²SCAN+rVV10", "program": "dft", "settings": {"hybrid": "CAM-B3LYP"}, "run_in": "CAM-B3LYP", "as_run": ["The DFT code calculated the crystal as relaxed in r²SCAN+rVV10, with no atom moved, in CAM-B3LYP, which has 19% exact exchange at short range and 65% at long range, with parameters fitted to molecules."], "in_general": "CAM-B3LYP (Yanai et al., 2004) and LC-ωPBE (Vydrov and Scuseria, 2006) lack a crystal's screening. Spin–orbit coupling and zero-point motion are left out. Allowing for those, in our tests CAM-B3LYP's gaps were 1 to 3 eV too wide in semiconductors and main-group oxides, and LC-ωPBE's 4 to 5, reaching 5 and 7 with partly filled d shells. CAM-B3LYP was within about 1 eV in alkali halides and alkaline-earth fluorides. The DFT code gives the levels and the moments. Our own scripts find the band edges, taking levels between the k-mesh's points from a like hybrid of shorter range.", "caveats": ["Spin–orbit coupling, which is left out, may narrow this gap. In our tests on 207 iodides, pooled over methods from PBE and r²SCAN to hybrids and G₀W₀, it took 0.2 eV off the gap in the median, and up to 0.5."]}, "notes": ["The DFT code calculated the crystal as relaxed in r²SCAN+rVV10, with no atom moved, in CAM-B3LYP, which has 19% exact exchange at short range and 65% at long range, with parameters fitted to molecules."], "structure": {"cell": {"a": 8.39, "c": 10.364}, "sites": [["Cs", "1a", 0, 0, 0], ["Cs", "2d", "1/3", "2/3", 0.3294], ["Sb", "2d", "1/3", "2/3", 0.8105], ["I", "3e", 0.5, 0, 0], ["I", "6i", 0.1656, 0.8344, 0.6614]], "relaxed_in": "r²SCAN+rVV10", "starting_structure": "a measured one from the Crystallography Open Database"}, "values": {"band_gap_by_CAM-B3LYP_in_eV": 4.05}, "notes_on_the_results": {"notes": ["Band gap (CAM-B3LYP): 4.05 eV, indirect, from a point near k = (0.13, 0.07, 0) to Γ. At their nearest, the two edges' k-points lie 0.15 Å⁻¹ apart. The least direct gap is 4.08 eV, at Γ. Spin–orbit coupling, which is left out, may narrow this gap. In our tests on 207 iodides, pooled over methods from PBE and r²SCAN to hybrids and G₀W₀, it took 0.2 eV off the gap in the median, and up to 0.5. r²SCAN+rVV10's own gap is 1.53 eV, and its least direct gap is 1.57 eV. Here k is in the reciprocal axes of the conventional cell."]}, "run_times": {"this_calculation": ["CAM-B3LYP single point (14 atoms, 18 k-points): 2.9 min on 16 vCPUs (Intel Xeon).", "The DFT code, double-range-separated hybrid single point with band energies (14 atoms, 18 k-points, bands at 3 k-points): 2.1 min on 16 vCPUs (AMD EPYC).", "Together these used 81 vCPU-minutes."]}}